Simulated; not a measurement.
{"formula": "HfCrB2", "space_group": "Amm2", "property": "orbital make-up of the electronic states", "method": {"name": "r²SCAN, with Löwdin's projections of the states", "program": "our DFT code", "known_error": "In our tests on 61 crystals, our DFT code and VASP agreed within 0.05 eV on a centre and 1 point on a share nine times in ten, but another choice of orbitals often changes a share by 10 to 60% of itself, and typically moves a centre by 0.1 eV, or by 0.3 for an early metal's d and 0.7 for a metal's p."}, "notes": ["Our DFT code projects the states on free atoms' orbitals, made orthogonal by Löwdin's method, and our own script averages over energy, so counts and shares are approximate.", "A shell's centre is the mean energy of the middle 80% of its filled states, over all its element's atoms, and its marks are the means around their 10% and 90% points. Its count includes its share of the bonds, so a formally empty shell has one too.", "Energies are from the Fermi level, and states are counted down to −17 eV. A shell may have gaps between its marks, so its centre is a mean and needn't be a level. Weight in a distant band can pull a mark far out, and the centre too.", "Densities of states are of both spins, and are converged to about 5%, except beside narrow peaks and in dips. Those at the Fermi level are averaged over about 0.1 eV, so beside a steep edge they take in its tail.", "The rest of the states lies in shells that aren't named, such as most elements' outer s, or in no orbital, as between the atoms. Most metals' empty p shells aren't projected on, so their neighbours' counts and shares take in part of that weight.", "These states are calculated without spin–orbit coupling, which would split Hf 5d.", "The remaining notes are on the crystal's structure and ground state.", "r²SCAN puts the magnetic metals Cr, Fe and Co too low in energy beside many of their compounds, so one that has been made can seem unstable, most of all where that element is among its competing phases."], "caution": "The crystal's structure or ground state is in some doubt; see the notes after the results.", "structure": {"cell": {"a": 3.073, "b": 3.14, "c": 8.7}, "sites": [["Hf", "2a", 0, 0, 0], ["Cr", "2b", 0.5, 0, 0.288], ["B", "2a", 0, 0, 0.7165], ["B", "2b", 0.5, 0, 0.6142]], "relaxed_in": "r²SCAN", "starting_structure": "a guess, made by putting other elements into a known structure and scaling its cell"}, "values": {"filled_shells": {"Hf 5d": {"electrons_per_atom": 3.0, "centre_eV": -3.29, "lower_mark_eV": -8.1, "upper_mark_eV": -1.0}, "Cr 3d": {"electrons_per_atom": 5.1, "centre_eV": -2.18, "lower_mark_eV": -5.4, "upper_mark_eV": -0.7}, "B 2p": {"electrons_per_atom": 2.5, "centre_eV": -4.6, "lower_mark_eV": -9.0, "upper_mark_eV": -2.1}}, "states_at_the_fermi_level_per_eV_per_atom": 0.072, "mean_states_per_eV_per_atom_in_ranges_from_the_fermi_level": {"−1.5 to 0 eV": 0.46, "−0.3 to 0 eV": 0.12, "0 to 0.3 eV": 0.14, "0 to 1.5 eV": 0.59}, "shares_at_the_fermi_level_percent": {"Cr 3d": 68, "Hf 5d": 22, "B 2p": 8, "the rest": 2}, "states_at_the_fermi_level_per_eV_per_atom_of_its_element": {"Hf 5d": 0.062, "Cr 3d": 0.2, "B 2p": 0.012}}, "ground_state": {"method": "r²SCAN", "program": "our DFT code", "energy_above_hull_meV_per_atom": 227, "magnetic_order": "none"}, "notes_on_the_results": {"notes": ["Within 1.5 eV of the Fermi level the density of states, per eV and atom and averaged over about 0.1 eV, is highest (1.03) at the lower end of that range. Within 1.5 eV of the Fermi level it is lowest (0.060) at +0.05 eV.", "The remaining notes are on the crystal's structure and ground state.", "The ground state's bands, in r²SCAN, touch or overlap only slightly, and that functional can close a real gap."]}, "run_times": {"this_property": ["Our DFT code, r²SCAN single point with density of states (4 atoms, 12×12×12 k-mesh, 10,164-point k-mesh for the density of states): 21 s on 16 vCPUs (AMD EPYC)."]}}